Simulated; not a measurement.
{"formula": "TiRh4Zn2Al", "space_group": "P4/mmm", "property": "surface energy and work function", "of": {"face": "(1 0 0)", "terminations": ["Rh2ZnAl, with TiRh2Zn at 2.12 Å beneath it as cut", "TiRh2Zn, with Rh2ZnAl at 2.12 Å beneath it as cut"]}, "method": {"name": "r²SCAN on a slab", "program": "dft", "known_error": "In our r²SCAN tests, work functions were 0.2 eV too low on average and up to 0.7 (37 faces of 16 crystals), and five elements' mean surface energies within 21% of measurement; compounds' are untested."}, "notes": ["The surface stress is rough: in our test on one face of a metal, it went from 0.8 to 1.9 N/m with the mesh and the thickness.", "The cut breaks 15.7 Rh–Rh (2.99 Å), 15.7 Rh–Zn (2.58 to 2.61 Å), 7.8 Rh–Al (2.58 Å), 7.8 Ti–Rh (2.61 Å), 7.8 Ti–Zn (2.99 Å) and 7.8 Zn–Al (2.99 Å) bonds per nm², for the two new faces together.", "The slab's two sides differ, so its energy and stress are their means, and any pair of numbers is in the order of the terminations.", "The slab is bare and stoichiometric. A learned potential (PET-OMat) chose its cut and starting positions, from which r²SCAN relaxed it, with its middle held. A reconstruction may have been missed, and no other thickness was tried."], "values": {"mean_surface_energy_J_per_m2": 2.19, "work_function_eV": [4.62, 4.65], "mean_tensile_surface_stress_averaged_over_directions_N_per_m": 2.6, "outer_atoms_move_out_from_slab_middle_A": [{"Rh": -0.06, "Zn": 0.09, "Al": -0.06}, {"Ti": -0.12, "Rh": -0.09, "Zn": 0.24}]}, "structure": {"cell": {"a": 4.233, "c": 6.029}, "sites": [["Ti", "1a", 0, 0, 0], ["Rh", "4i", 0, 0.5, 0.2541], ["Zn", "1b", 0, 0, 0.5], ["Zn", "1c", 0.5, 0.5, 0], ["Al", "1d", 0.5, 0.5, 0.5]], "relaxed_in": "r²SCAN", "starting_structure": "a calculated one from the Open Quantum Materials Database", "slab": {"atoms": 24, "thickness_A": 12.7, "surface_cell": {"a": 4.23, "b": 6.03, "gamma": 90.0}}}, "ground_state": {"method": "r²SCAN", "program": "dft", "energy_above_hull_meV_per_atom": 0, "magnetic_order": "none"}, "run_times": {"this_property": ["The learned potential PET-OMat, first guess at the structure, which DFT may not use (8 atoms): 7 s on 4 vCPUs (Intel Xeon).", "The learned potential PET-OMat, screening and relaxations of candidate slabs, 3 runs (at most 112 atoms): from 30 s (1 face) to 2.6 min (13 faces) on 16 vCPUs, summing to 3.6 min.", "r²SCAN relaxation in a fixed cell, 7 runs (cell with vacuum): from 29 s (24 atoms, 81 k-points, 5 steps) to 80 s (48 atoms, 25 k-points, 5 steps) on 16 vCPUs, summing to 6.4 min.", "r²SCAN single point, 9 runs: from 9 s (16 atoms, 1,100 k-points) to 95 s (48 atoms, 100 k-points, cell with vacuum) on 16 vCPUs, summing to 7.7 min.", "r²SCAN single point, 3 runs (8 atoms): from 17 s (1,859 k-points) to 67 s (1,872 k-points) on 4 vCPUs (Intel Xeon), summing to 2.1 min.", "Together these used 4.9 vCPU-hours.", "These runs were for 7 cuts of its faces together."]}}